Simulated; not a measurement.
{"formula": "Zr2OsSi2", "space_group": "P4/mbm", "property": "electric field gradients and quadrupole couplings", "method": {"name": "r²SCAN", "program": "dft", "known_error": "These runs use's own PAW data, which differ from the ground state's."}, "notes": ["The gradients are for atoms at rest. Vzz is the tensor's principal value of largest size. A coupling is the size of eQVzz/h, for the isotope's tabulated quadrupole moment Q (Stone, IAEA, INDC(NDS)-0833, 2021).", "Spin–orbit coupling is left out, which can move the gradients at and beside Os. In our tests it moved some heavy elements' by next to nothing, and Bi's in Bi₂Se₃ by over half.", "We haven't compared a gradient at Os with measurement, so the known error doesn't cover it."], "caution": "Some of these results are doubtful; see the notes after them.", "structure": {"cell": {"a": 6.315, "c": 4.176}, "sites": [["Zr", "4g", 0.1741, 0.6741, 0], ["Os", "2b", 0, 0, 0.5], ["Si", "4h", 0.3645, 0.8645, 0.5]], "relaxed_in": "r²SCAN", "starting_structure": "a calculated one from the Open Quantum Materials Database"}, "values": {"sites": {"Zr": {"Vzz_1e21_V_per_m2": 2.8, "asymmetry": 0.22, "isotope": "91Zr", "quadrupole_coupling_size_MHz": 11.9, "highest_NQR_line_MHz": 3.54}, "Os": {"Vzz_1e21_V_per_m2": 0.15, "asymmetry": 0.0, "Vzz_axis": "along c", "isotope": "189Os", "quadrupole_coupling_size_MHz": 3.15, "highest_NQR_line_MHz": 1.58}, "Si": {"Vzz_1e21_V_per_m2": 2.13, "asymmetry": 0.65}}}, "ground_state": {"method": "r²SCAN", "program": "dft", "energy_above_hull_meV_per_atom": 12, "magnetic_order": "none"}, "notes_on_the_results": {"notes": ["At Os, a coarser mesh of k-points changes the gradient by 13%.", "By Löwdin's projections in the DFT code, Os's d orbitals hold 7.16 electrons, and dxy + dx²−y² − (dxz + dyz)/2 − dz² is −0.18, with z along the axis of Vzz. These counts move charge from anions to cations, so they compare only between sites with like neighbours, and to about 0.03 electron. A positive imbalance makes Vzz more positive, but uneven p orbitals, which aren't counted, often outweigh it.", "At Zr and Si, a coarser mesh of k-points may change the gradient by up to a quarter, or by 0.04 × 10²¹ V/m² where it is small."]}, "run_times": {"this_property": ["r²SCAN single point with electric field gradients (10 atoms, 2,268 k-points): 50 s on 4 vCPUs (Intel Xeon).", "r²SCAN single point with electric field gradients on a coarser k-mesh as a check (10 atoms, 1,078 k-points): 33 s on 4 vCPUs (Intel Xeon).", "r²SCAN single point (10 atoms, 512 k-points): 25 s on 4 vCPUs (Intel Xeon).", "Together these used 7.2 vCPU-minutes."]}}